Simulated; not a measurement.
{"formula": "C8H8Br2", "space_group": "P2_1/c", "property": "effective masses", "method": {"name": "r²SCAN+rVV10 without spin–orbit coupling or phonons, as the bare bands' conductivity masses, averaged over each edge's carriers at 300 K", "program": "The DFT code and BoltzTraP2 26.3.1"}, "notes": ["A carrier's mass is the harmonic mean over directions.", "The distance to the next band is the least at one k-point, among the states within 0.1 eV of the edge.", "Spin–orbit coupling splits a degenerate valence top, and can make the holes' density-of-states mass lighter.", "Values are capped at 50 mₑ. A heavier mass is only rough, and the interpolation's noise can make it far too light.", "Coordinates of k are in the reciprocal axes of the conventional cell.", "The remaining notes are on the crystal's structure and ground state.", "In a crystal of molecules, the gap in r²SCAN+rVV10 was typically 35 to 45% narrower than by G₀W₀ in our tests."], "caution": "Some of these results are doubtful; see the notes after them.", "values": {"electron_mass_mₑ": 0.87, "electron_masses_by_direction_mₑ": {"at 17° from [10−1]": 0.44, "along b": 0.89, "at 6° from [101]": 13}, "electron_density_of_states_mass_mₑ": 1.9, "effective_density_of_conduction_states_at_300_K_per_cm3": 6.4e+19, "conduction_bottom_at": "zone-boundary point k = (0.5, 0, 0)", "distance_to_the_next_conduction_band_eV": 0.12, "hole_mass_mₑ": 4.7, "hole_masses_by_direction_mₑ": {"along b": 1.8, "at 8° from [10−1]": 12, "at 3° from [101]": "over 50"}, "hole_density_of_states_mass_mₑ": 9.7, "effective_density_of_valence_states_at_300_K_per_cm3": 7.6e+20, "valence_top_at": "zone-boundary point k = (0.5, 0.5, −0.5)", "distance_to_the_next_valence_band_eV": 0.0}, "structure": {"cell": {"a": 8.66, "b": 4.5, "c": 10.455, "beta": 100.62}, "sites": [["C", "4e", 0.0191, 0.1992, 0.1033], ["C", "4e", 0.1304, 0.6521, 0.4708], ["C", "4e", 0.1481, 0.0491, 0.0743], ["C", "4e", 0.2675, 0.6821, 0.9418], ["H", "4e", 0.0345, 0.1425, 0.683], ["H", "4e", 0.2357, 0.4802, 0.8862], ["H", "4e", 0.264, 0.0884, 0.1316], ["H", "4e", 0.3565, 0.6381, 0.0276], ["Br", "4e", 0.3836, 0.5784, 0.3285]], "relaxed_in": "r²SCAN+rVV10", "starting_structure": "a measured one from the Crystallography Open Database"}, "ground_state": {"method": "r²SCAN+rVV10", "program": "dft", "energy_above_hull_meV_per_atom": 106, "magnetic_order": "none"}, "notes_on_the_results": {"notes": ["Holes, whose edge lies at the zone-boundary point k = (0.5, 0.5, −0.5): 1.84 mₑ along b, 11.8 at 8° from [10−1] and 76 at 3° from [101], with a harmonic mean of 4.67. Their density-of-states mass, with all bands and valleys, is 9.70 mₑ. Two bands meet at the edge, to within 5 meV.", "The remaining notes are on the crystal's structure and ground state.", "Its volume ends 7% smaller than in the measured structure from which it began. The calculation leaves out thermal and zero-point expansion."], "on_the_method": {"known_error": "We have no test on crystals of molecules or on bands as narrow as its holes', whose masses depend strongly on the functional, and whose real carriers often hop as small polarons."}}, "run_times": {"this_property": ["r²SCAN+rVV10 single point with band energies, 7 runs (36 atoms, 30 k-points): from 4 s (bands at 1 k-point) to 28 s (bands at 320 k-points) on 16 vCPUs, summing to 1.9 min.", "BoltzTraP2, band interpolation and Boltzmann transport (36 atoms, 6 bands, 690 irreducible k-points): 19 s on 4 vCPUs (AMD EPYC).", "Together these used 32 vCPU-minutes."]}}